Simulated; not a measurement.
{"material": "amorphous Ti₀.₈Ta₀.₂O₂.₁ on InSb", "family": "amorphous insulators on silicon, germanium and other cubic channels", "design": {"channel": "InSb", "host": "Ti", "guest": "Ta", "share": 0.2, "nitrogen": 0}, "what": "one periodic stack of amorphous Ti₀.₈Ta₀.₂O₂.₁ and InSb(001), with two interfaces", "formula": "In48Ta12Ti48O138Sb40", "method": "A stack is periodic, with two abrupt interfaces on InSb(001), and has no native oxide, interlayer, hydrogen or fixed charge. Both of the channel's faces end in In. The insulator has just enough extra anions to take the electrons of the faces' cut bonds. The insulator was melted and quenched between the faces by the learned potential PET-MAD, with every mass set to 25 u, under restraints that keep the channel whole, its back bonds free of anions, the anions apart and the film unpolarised. Then r²SCAN relaxed it for up to about eight steps at one k-point, with the channel's inner planes held, and lined up the two sides by the potentials at their atoms. The insulator's edges are medians over 6 cells of the glass alone, which PET-MAD quenched and r²SCAN relaxed. They are from PBE0 with 1/ε∞ of exact exchange, in one snapshot of PET-MAD's zero-point and 300 K vibrations. The channel's edges are HSE06's at r²SCAN's lattice, with the valence edge raised as spin–orbit coupling raises r²SCAN's. The code is our DFT code, but for the channel's lattice and spin–orbit shift and the glass's ε∞, which are VASP's.", "check_against_measurements": {"summary": "This method failed its check, against internal photoemission from one group on 12 channels and photoemission from seven groups on silicon. Between channels, a change in the insulator's conduction edge over the channel's valence edge was 0.68 eV off (root mean square), where 0.5 was allowed and predicting no change gives 0.70. A change of insulator was 0.69 eV off for electrons, against 0.64, and 0.87 for holes, against 0.92. Without silica, both were about twice as far off as predicting no change. Against internal photoemission, the conduction edges of insulators other than silica lay 0.5 eV too low on silicon, on average, and 0.5 eV too high on germanium. Barriers for holes were 0.7 eV too high on average, and Al₂O₃'s and HfO₂'s on silicon 0.9 to 2.3 eV too high. Nine of the alloy channels weren't compared, SiGe among them. The channel's gap, which the barrier for electrons subtracts, is unchecked, as are the density, the permittivity and the bonds.", "properties": {}}, "caveats": ["The potential feels no long-range field, and it sets where the ions near the interface end up, and so the interface's dipole. Melting eight pairs again in r²SCAN moved their mean barriers by up to 0.7 eV, and the standard errors leave that out.", "A stack has a gap if r²SCAN gives it over 0.3 eV at its one k-point. The others are averaged in, and the mean is unsound if they are the majority.", "By our own rule, a cell is partly crystallised if its cations' strongest Bragg peak is over half a perfect crystal's. Glassy ones have 0.15 to 0.4 of it, and some lie between.", "The hybrid's gaps of these glasses can miss those of real films by about 2 eV either way. Silica's is 9.9 eV against a measured 8.9 (Afanas'ev and Stesmans, 2000)."], "caution": "Some of these results are doubtful; see the notes after them.", "this_stack": {"electron_barrier_ev": 1.886, "hole_barrier_ev": 2.962, "r2scan_gap_at_one_k_point_ev": 1.093}, "mean_of_all_stacks": {"electron_barrier_ev": 1.796, "hole_barrier_ev": 3.053, "percent_with_a_gap": 100.0}, "partly_crystallised": false, "strongest_bragg_peak_of_the_cations": 0.165, "mean_atom_of_the_channel_faces": {"bonds_to_insulator_anions": 2.312, "bonds_to_insulator_cations": 0.125, "bonds_along_the_face": 0.0, "share_with_under_four_bonds": 0.0}, "largest_force_left_ev_angstrom": 0.409, "quench_ps": 14.1, "structure_from_learned_potential": {"lattice_angstrom": [[13.113, 0.0, 0.0], [0.0, 13.113, 0.0], [0.0, 0.0, 33.896]], "sites_fractional": [["In", 0.9872, 0.0009, 0.5], ["In", 0.2664, 0.2806, 0.4838], ["In", 0.9779, 0.503, 0.4818], ["In", 0.2713, 0.7851, 0.4775], ["In", 0.4814, 0.9904, 0.4697], ["In", 0.742, 0.2158, 0.4838], ["In", 0.4846, 0.4808, 0.472], ["In", 0.7554, 0.7435, 0.4869], ["Sb", 0.1126, 0.3733, 0.4382], ["Sb", 0.3634, 0.1358, 0.4321], ["Sb", 0.1105, 0.8857, 0.4398], ["Sb", 0.3693, 0.6296, 0.432], ["Sb", 0.6287, 0.3602, 0.4347], ["Sb", 0.8765, 0.1067, 0.4362], ["Sb", 0.6319, 0.8694, 0.4353], ["Sb", 0.8622, 0.6245, 0.4315], ["In", 0.9942, 0.2434, 0.3888], ["In", 0.2415, 0.9975, 0.3877], ["In", 0.0002, 0.751, 0.3884], ["In", 0.2413, 0.4958, 0.3882], ["In", 0.4983, 0.249, 0.3853], ["In", 0.7487, 0.9977, 0.386], ["In", 0.5021, 0.7493, 0.3864], ["In", 0.7415, 0.4929, 0.3858], ["Sb", 0.125, 0.125, 0.3385], ["Sb", 0.375, 0.375, 0.3385], ["Sb", 0.125, 0.625, 0.3385], ["Sb", 0.375, 0.875, 0.3385], ["Sb", 0.625, 0.125, 0.3385], ["Sb", 0.875, 0.375, 0.3385], ["Sb", 0.625, 0.625, 0.3385], ["Sb", 0.875, 0.875, 0.3385], ["In", 0.0, 0.0, 0.2901], ["In", 0.25, 0.25, 0.2901], ["In", 0.0, 0.5, 0.2901], ["In", 0.25, 0.75, 0.2901], ["In", 0.5, 0.0, 0.2901], ["In", 0.75, 0.25, 0.2901], ["In", 0.5, 0.5, 0.2901], ["In", 0.75, 0.75, 0.2901], ["Sb", 0.125, 0.375, 0.2418], ["Sb", 0.375, 0.125, 0.2418], ["Sb", 0.125, 0.875, 0.2418], ["Sb", 0.375, 0.625, 0.2418], ["Sb", 0.625, 0.375, 0.2418], ["Sb", 0.875, 0.125, 0.2418], ["Sb", 0.625, 0.875, 0.2418], ["Sb", 0.875, 0.625, 0.2418], ["In", 0.0, 0.25, 0.1934], ["In", 0.25, 0.0, 0.1934], ["In", 0.0, 0.75, 0.1934], ["In", 0.25, 0.5, 0.1934], ["In", 0.5, 0.25, 0.1934], ["In", 0.75, 0.0, 0.1934], ["In", 0.5, 0.75, 0.1934], ["In", 0.75, 0.5, 0.1934], ["Sb", 0.125, 0.125, 0.1451], ["Sb", 0.375, 0.375, 0.1451], ["Sb", 0.125, 0.625, 0.1451], ["Sb", 0.375, 0.875, 0.1451], ["Sb", 0.625, 0.125, 0.1451], ["Sb", 0.875, 0.375, 0.1451], ["Sb", 0.625, 0.625, 0.1451], ["Sb", 0.875, 0.875, 0.1451], ["In", 0.0002, 0.0029, 0.0971], ["In", 0.2586, 0.2446, 0.0995], ["In", 0.9922, 0.5053, 0.0962], ["In", 0.2486, 0.7579, 0.0945], ["In", 0.4936, 0.0047, 0.0952], ["In", 0.7502, 0.2525, 0.0941], ["In", 0.5015, 0.4997, 0.0964], ["In", 0.7466, 0.7496, 0.0958], ["Sb", 0.1306, 0.3748, 0.0567], ["Sb", 0.3524, 0.1122, 0.0492], ["Sb", 0.1151, 0.8817, 0.0448], ["Sb", 0.3982, 0.648, 0.0493], ["Sb", 0.607, 0.3637, 0.045], ["Sb", 0.8916, 0.1333, 0.0463], ["Sb", 0.6203, 0.8726, 0.0476], ["Sb", 0.8576, 0.6164, 0.0448], ["In", 0.0491, 0.2381, 0.0011], ["In", 0.2048, 0.0124, 0.9863], ["In", 0.9726, 0.7626, 0.0027], ["In", 0.2367, 0.5333, 0.022], ["In", 0.4721, 0.2282, 0.997], ["In", 0.7746, 0.9793, 0.0085], ["In", 0.5237, 0.7505, 0.9865], ["In", 0.7088, 0.5076, 0.9958], ["O", 0.6939, 0.0384, 0.8251], ["Ta", 0.2388, 0.0002, 0.8823], ["O", 0.8718, 0.9011, 0.6015], ["O", 0.1298, 0.8068, 0.7129], ["Ti", 0.6154, 0.4596, 0.7313], ["Ti", 0.4313, 0.8681, 0.6812], ["Ti", 0.8615, 0.2572, 0.8769], ["O", 0.9079, 0.4063, 0.8863], ["O", 0.0619, 0.1307, 0.517], ["O", 0.3815, 0.7067, 0.8635], ["O", 0.4405, 0.6831, 0.9359], ["O", 0.4714, 0.7758, 0.6458], ["Ti", 0.7471, 0.2455, 0.6922], ["O", 0.6475, 0.4783, 0.638], ["O", 0.834, 0.3289, 0.5063], ["O", 0.4596, 0.8397, 0.7951], ["O", 0.8838, 0.5349, 0.6413], ["O", 0.3985, 0.7797, 0.7221], ["Ta", 0.3545, 0.5889, 0.8342], ["O", 0.7926, 0.326, 0.835], ["O", 0.8406, 0.7417, 0.8882], ["O", 0.2381, 0.6564, 0.7007], ["Ti", 0.5777, 0.9871, 0.8524], ["O", 0.1572, 0.1206, 0.878], ["O", 0.2642, 0.862, 0.7737], ["O", 0.8548, 0.345, 0.5921], ["O", 0.8373, 0.5943, 0.9341], ["Ti", 0.9979, 0.7893, 0.7374], ["O", 0.1211, 0.6365, 0.0014], ["O", 0.0439, 0.8993, 0.5491], ["O", 0.7137, 0.8028, 0.9358], ["O", 0.9028, 0.1349, 0.6021], ["Ti", 0.5755, 0.1058, 0.5629], ["O", 0.5182, 0.0934, 0.9665], ["O", 0.3553, 0.9616, 0.9819], ["Ti", 0.057, 0.1799, 0.846], ["O", 0.3691, 0.2418, 0.7499], ["Ti", 0.4642, 0.7267, 0.7665], ["O", 0.9654, 0.731, 0.7939], ["O", 0.1988, 0.736, 0.9271], ["O", 0.9381, 0.4057, 0.7158], ["O", 0.7559, 0.2163, 0.905], ["O", 0.5345, 0.5321, 0.6981], ["Ti", 0.8157, 0.4123, 0.5464], ["Ta", 0.3558, 0.4661, 0.5521], ["O", 0.002, 0.3551, 0.9642], ["O", 0.1066, 0.858, 0.6295], ["O", 0.3466, 0.2758, 0.9626], ["Ti", 0.8326, 0.8133, 0.6526], ["O", 0.0093, 0.7173, 0.9438], ["O", 0.287, 0.0217, 0.8285], ["O", 0.0467, 0.7177, 0.869], ["Ti", 0.5827, 0.3898, 0.921], ["O", 0.5023, 0.3996, 0.758], ["O", 0.9016, 0.7225, 0.6138], ["O", 0.7826, 0.9753, 0.8933], ["O", 0.1248, 0.0672, 0.5943], ["Ti", 0.8302, 0.0127, 0.8435], ["O", 0.5837, 0.6649, 0.7726], ["O", 0.3044, 0.179, 0.6196], ["Ti", 0.4529, 0.8033, 0.8955], ["O", 0.8635, 0.8877, 0.8278], ["Ti", 0.2382, 0.7438, 0.7474], ["O", 0.8719, 0.2634, 0.6681], ["Ti", 0.5126, 0.4888, 0.6475], ["Ta", 0.3969, 0.692, 0.6099], ["Ti", 0.1434, 0.3909, 0.615], ["O", 0.7453, 0.7089, 0.6626], ["O", 0.3301, 0.953, 0.6621], ["O", 0.37, 0.9171, 0.8935], ["O", 0.4849, 0.0247, 0.8178], ["O", 0.4765, 0.5414, 0.53], ["Ti", 0.1008, 0.83, 0.9036], ["Ti", 0.8437, 0.8734, 0.9208], ["O", 0.6787, 0.4583, 0.5411], ["O", 0.3816, 0.0261, 0.7436], ["O", 0.6412, 0.6748, 0.5193], ["O", 0.539, 0.9463, 0.6901], ["Ti", 0.6569, 0.3591, 0.8234], ["O", 0.2201, 0.4794, 0.5298], ["Ti", 0.0349, 0.3806, 0.916], ["Ti", 0.4357, 0.9961, 0.9436], ["O", 0.5556, 0.854, 0.8657], ["O", 0.0897, 0.6075, 0.4973], ["O", 0.2748, 0.9368, 0.5701], ["O", 0.0046, 0.2509, 0.8944], ["O", 0.9116, 0.1261, 0.8579], ["O", 0.5054, 0.866, 0.9434], ["O", 0.496, 0.5654, 0.8285], ["O", 0.3397, 0.2703, 0.8805], ["Ti", 0.9875, 0.6055, 0.6162], ["O", 0.6558, 0.4732, 0.7869], ["Ta", 0.8768, 0.5252, 0.7325], ["O", 0.1678, 0.2953, 0.8305], ["Ti", 0.142, 0.6283, 0.949], ["O", 0.3235, 0.4316, 0.8133], ["O", 0.4433, 0.1429, 0.6724], ["O", 0.779, 0.2105, 0.7421], ["Ti", 0.3731, 0.3771, 0.7643], ["O", 0.2487, 0.2116, 0.5368], ["O", 0.5694, 0.0628, 0.8964], ["Ti", 0.75, 0.5774, 0.6449], ["Ti", 0.825, 0.0282, 0.5828], ["Ti", 0.3768, 0.0649, 0.6353], ["O", 0.9745, 0.893, 0.9053], ["O", 0.5754, 0.133, 0.742], ["O", 0.6583, 0.3488, 0.7049], ["O", 0.8626, 0.4931, 0.7851], ["O", 0.5795, 0.3655, 0.8675], ["Ta", 0.0718, 0.6344, 0.8212], ["O", 0.2044, 0.6112, 0.8391], ["Ti", 0.6358, 0.6019, 0.8206], ["O", 0.3235, 0.0895, 0.9206], ["O", 0.0608, 0.0938, 0.8037], ["Ti", 0.8617, 0.7473, 0.8308], ["O", 0.5192, 0.6022, 0.6023], ["O", 0.585, 0.2702, 0.9497], ["Ti", 0.8532, 0.4666, 0.8394], ["Ti", 0.2816, 0.5308, 0.6854], ["O", 0.3118, 0.5924, 0.5762], ["O", 0.5032, 0.2084, 0.5926], ["O", 0.7226, 0.0772, 0.9658], ["O", 0.9809, 0.2876, 0.815], ["O", 0.746, 0.5349, 0.7095], ["Ti", 0.405, 0.9176, 0.5543], ["O", 0.6874, 0.4635, 0.9364], ["O", 0.73, 0.5075, 0.8504], ["O", 0.4566, 0.0075, 0.5979], ["Ti", 0.1559, 0.755, 0.6611], ["O", 0.3137, 0.4582, 0.7281], ["O", 0.4301, 0.7863, 0.5688], ["O", 0.6336, 0.1775, 0.5247], ["Ta", 0.3679, 0.9561, 0.7911], ["O", 0.2635, 0.5437, 0.9585], ["O", 0.0438, 0.6858, 0.5708], ["O", 0.3763, 0.8921, 0.4992], ["O", 0.3448, 0.6556, 0.7805], ["Ta", 0.1567, 0.6122, 0.5445], ["Ti", 0.3814, 0.5566, 0.9298], ["O", 0.3801, 0.3833, 0.5037], ["O", 0.165, 0.8854, 0.8616], ["Ti", 0.975, 0.0591, 0.7635], ["O", 0.748, 0.6951, 0.813], ["O", 0.7121, 0.9986, 0.7404], ["Ti", 0.2641, 0.2229, 0.9292], ["O", 0.1913, 0.453, 0.6595], ["O", 0.3334, 0.501, 0.8826], ["O", 0.3824, 0.5675, 0.6501], ["O", 0.1361, 0.6891, 0.7741], ["Ti", 0.0816, 0.3572, 0.7939], ["Ti", 0.1424, 0.9352, 0.587], ["O", 0.6909, 0.1339, 0.6711], ["O", 0.0573, 0.3059, 0.6537], ["O", 0.278, 0.3701, 0.5939], ["O", 0.9902, 0.1516, 0.7234], ["O", 0.9278, 0.5921, 0.8492], ["O", 0.9197, 0.8151, 0.694], ["Ta", 0.7015, 0.1202, 0.7734], ["O", 0.9903, 0.9216, 0.7544], ["O", 0.0659, 0.2874, 0.5831], ["O", 0.2704, 0.7392, 0.6301], ["Ta", 0.7122, 0.6686, 0.9209], ["O", 0.6866, 0.0507, 0.5861], ["O", 0.179, 0.3496, 0.9087], ["O", 0.7467, 0.9218, 0.6619], ["Ti", 0.2671, 0.367, 0.863], ["O", 0.0554, 0.5356, 0.917], ["O", 0.8726, 0.8824, 0.9759], ["O", 0.85, 0.0752, 0.7882], ["O", 0.6389, 0.6408, 0.9703], ["O", 0.1625, 0.1637, 0.9677], ["O", 0.6385, 0.2347, 0.8025], ["Ta", 0.4041, 0.2893, 0.6162], ["O", 0.8651, 0.7833, 0.5278], ["O", 0.2289, 0.7271, 0.531], ["O", 0.9051, 0.5106, 0.5361], ["Ti", 0.9493, 0.6321, 0.9053], ["Ti", 0.0088, 0.2851, 0.7048], ["O", 0.4746, 0.464, 0.9421], ["O", 0.4584, 0.4091, 0.5881], ["O", 0.0698, 0.6502, 0.6538], ["Ti", 0.445, 0.1441, 0.7266], ["Ti", 0.9434, 0.8015, 0.5686], ["O", 0.5092, 0.0102, 0.5295], ["O", 0.6282, 0.6553, 0.8772], ["O", 0.0888, 0.5067, 0.593], ["Ti", 0.6672, 0.0034, 0.6903], ["O", 0.8527, 0.021, 0.5323], ["O", 0.7251, 0.6135, 0.592], ["Ti", 0.9382, 0.2608, 0.6173], ["O", 0.4489, 0.3596, 0.6607], ["O", 0.1035, 0.3201, 0.7427], ["O", 0.954, 0.6404, 0.7273], ["Ti", 0.6445, 0.1406, 0.9334], ["Ta", 0.6175, 0.5795, 0.5579], ["O", 0.1679, 0.9462, 0.9307], ["Ti", 0.1303, 0.175, 0.5582], ["O", 0.064, 0.4936, 0.8055]]}, "structure_after_r2scan": {"lattice_angstrom": [[13.113, 0.0, 0.0], [0.0, 13.113, 0.0], [0.0, 0.0, 33.896]], "sites_fractional": [["In", 0.9959, 0.9968, 0.4988], ["In", 0.2667, 0.2641, 0.4817], ["In", 0.9853, 0.4895, 0.4791], ["In", 0.27, 0.7654, 0.4823], ["In", 0.485, 0.9718, 0.4704], ["In", 0.7317, 0.205, 0.4858], ["In", 0.4833, 0.4767, 0.4733], ["In", 0.7566, 0.7266, 0.4877], ["Sb", 0.116, 0.3609, 0.4361], ["Sb", 0.3724, 0.1237, 0.4331], ["Sb", 0.1171, 0.877, 0.4422], ["Sb", 0.3696, 0.6228, 0.4326], ["Sb", 0.6311, 0.3586, 0.437], ["Sb", 0.8735, 0.1029, 0.4377], ["Sb", 0.6383, 0.8585, 0.4357], ["Sb", 0.8702, 0.6187, 0.4315], ["In", 0.9883, 0.2376, 0.3879], ["In", 0.241, 0.9946, 0.3881], ["In", 0.0018, 0.752, 0.3882], ["In", 0.24, 0.4925, 0.3876], ["In", 0.5001, 0.249, 0.386], ["In", 0.7478, 0.9955, 0.3861], ["In", 0.5003, 0.7465, 0.3866], ["In", 0.7423, 0.4922, 0.3862], ["Sb", 0.125, 0.125, 0.3385], ["Sb", 0.375, 0.375, 0.3385], ["Sb", 0.125, 0.625, 0.3385], ["Sb", 0.375, 0.875, 0.3385], ["Sb", 0.625, 0.125, 0.3385], ["Sb", 0.875, 0.375, 0.3385], ["Sb", 0.625, 0.625, 0.3385], ["Sb", 0.875, 0.875, 0.3385], ["In", 0.0, 0.0, 0.2901], ["In", 0.25, 0.25, 0.2901], ["In", 0.0, 0.5, 0.2901], ["In", 0.25, 0.75, 0.2901], ["In", 0.5, 0.0, 0.2901], ["In", 0.75, 0.25, 0.2901], ["In", 0.5, 0.5, 0.2901], ["In", 0.75, 0.75, 0.2901], ["Sb", 0.125, 0.375, 0.2418], ["Sb", 0.375, 0.125, 0.2418], ["Sb", 0.125, 0.875, 0.2418], ["Sb", 0.375, 0.625, 0.2418], ["Sb", 0.625, 0.375, 0.2418], ["Sb", 0.875, 0.125, 0.2418], ["Sb", 0.625, 0.875, 0.2418], ["Sb", 0.875, 0.625, 0.2418], ["In", 0.0, 0.25, 0.1934], ["In", 0.25, 0.0, 0.1934], ["In", 0.0, 0.75, 0.1934], ["In", 0.25, 0.5, 0.1934], ["In", 0.5, 0.25, 0.1934], ["In", 0.75, 0.0, 0.1934], ["In", 0.5, 0.75, 0.1934], ["In", 0.75, 0.5, 0.1934], ["Sb", 0.125, 0.125, 0.1451], ["Sb", 0.375, 0.375, 0.1451], ["Sb", 0.125, 0.625, 0.1451], ["Sb", 0.375, 0.875, 0.1451], ["Sb", 0.625, 0.125, 0.1451], ["Sb", 0.875, 0.375, 0.1451], ["Sb", 0.625, 0.625, 0.1451], ["Sb", 0.875, 0.875, 0.1451], ["In", 0.0009, 0.0019, 0.0968], ["In", 0.2543, 0.249, 0.0995], ["In", 0.9946, 0.5041, 0.0957], ["In", 0.2507, 0.7543, 0.0943], ["In", 0.4905, 0.0068, 0.0954], ["In", 0.749, 0.2536, 0.0943], ["In", 0.4986, 0.502, 0.0958], ["In", 0.7488, 0.7479, 0.0957], ["Sb", 0.1365, 0.3822, 0.0534], ["Sb", 0.3498, 0.1157, 0.0492], ["Sb", 0.1146, 0.8792, 0.0442], ["Sb", 0.4055, 0.6544, 0.0486], ["Sb", 0.6088, 0.3647, 0.0439], ["Sb", 0.8948, 0.1387, 0.0467], ["Sb", 0.6266, 0.8804, 0.0484], ["Sb", 0.8598, 0.6148, 0.044], ["In", 0.0484, 0.2437, 0.0006], ["In", 0.2062, 0.0144, 0.9883], ["In", 0.9666, 0.7654, 0.0016], ["In", 0.2478, 0.5402, 0.0188], ["In", 0.4723, 0.2348, 0.9977], ["In", 0.7754, 0.9929, 0.0079], ["In", 0.5615, 0.7623, 0.9837], ["In", 0.7181, 0.5019, 0.9941], ["O", 0.7036, 0.022, 0.8224], ["Ta", 0.2373, 0.0021, 0.8838], ["O", 0.888, 0.8912, 0.602], ["O", 0.1421, 0.8074, 0.7109], ["Ti", 0.6471, 0.4785, 0.7387], ["Ti", 0.454, 0.8504, 0.6814], ["Ti", 0.8553, 0.2658, 0.8727], ["O", 0.9072, 0.4105, 0.8822], ["O", 0.0734, 0.1258, 0.5165], ["O", 0.3852, 0.6793, 0.8767], ["O", 0.4503, 0.7004, 0.9431], ["O", 0.4816, 0.7514, 0.6473], ["Ti", 0.7608, 0.2499, 0.6962], ["O", 0.6686, 0.4926, 0.649], ["O", 0.8365, 0.2894, 0.5164], ["O", 0.4507, 0.8231, 0.8044], ["O", 0.8945, 0.5369, 0.6504], ["O", 0.4253, 0.78, 0.7271], ["Ta", 0.3445, 0.5872, 0.8339], ["O", 0.7794, 0.3442, 0.8338], ["O", 0.8386, 0.732, 0.8899], ["O", 0.2557, 0.6593, 0.7023], ["Ti", 0.5941, 0.9811, 0.8557], ["O", 0.1598, 0.1249, 0.8784], ["O", 0.2726, 0.8686, 0.7719], ["O", 0.8725, 0.3441, 0.599], ["O", 0.8458, 0.5835, 0.9359], ["Ti", 0.0136, 0.784, 0.7376], ["O", 0.1257, 0.6367, 0.0], ["O", 0.0508, 0.8829, 0.548], ["O", 0.7057, 0.7799, 0.9341], ["O", 0.9104, 0.1275, 0.6038], ["Ti", 0.5829, 0.0756, 0.5654], ["O", 0.5173, 0.1033, 0.9658], ["O", 0.3572, 0.962, 0.9831], ["Ti", 0.0569, 0.1849, 0.8473], ["O", 0.3791, 0.2505, 0.7563], ["Ti", 0.4724, 0.7135, 0.7737], ["O", 0.9593, 0.7235, 0.7919], ["O", 0.1918, 0.7444, 0.9247], ["O", 0.9394, 0.3956, 0.7185], ["O", 0.7512, 0.2268, 0.9019], ["O", 0.5434, 0.5266, 0.7097], ["Ti", 0.8267, 0.3892, 0.55], ["Ta", 0.3556, 0.4293, 0.554], ["O", 0.9958, 0.3582, 0.9627], ["O", 0.1201, 0.8498, 0.6279], ["O", 0.3428, 0.2795, 0.9648], ["Ti", 0.8462, 0.8164, 0.6529], ["O", 0.0081, 0.7172, 0.9436], ["O", 0.3008, 0.0164, 0.8317], ["O", 0.0368, 0.7294, 0.8666], ["Ti", 0.5782, 0.3987, 0.9167], ["O", 0.5368, 0.3862, 0.7747], ["O", 0.9066, 0.7116, 0.6155], ["O", 0.7662, 0.9627, 0.8904], ["O", 0.1364, 0.0559, 0.5913], ["Ti", 0.8363, 0.0094, 0.8446], ["O", 0.6044, 0.6798, 0.773], ["O", 0.331, 0.1415, 0.6185], ["Ti", 0.4571, 0.8051, 0.8998], ["O", 0.8886, 0.8894, 0.8313], ["Ti", 0.2464, 0.748, 0.7489], ["O", 0.887, 0.2507, 0.6721], ["Ti", 0.5319, 0.4889, 0.6572], ["Ta", 0.4064, 0.6679, 0.6096], ["Ti", 0.156, 0.3811, 0.622], ["O", 0.7486, 0.72, 0.6622], ["O", 0.3504, 0.9312, 0.6632], ["O", 0.3661, 0.9119, 0.8969], ["O", 0.5034, 0.0118, 0.8186], ["O", 0.484, 0.5094, 0.5345], ["Ti", 0.0905, 0.8379, 0.9044], ["Ti", 0.8253, 0.863, 0.9215], ["O", 0.6881, 0.4323, 0.5478], ["O", 0.3983, 0.0274, 0.7476], ["O", 0.6445, 0.6401, 0.5154], ["O", 0.5442, 0.9597, 0.6763], ["Ti", 0.636, 0.3488, 0.817], ["O", 0.2148, 0.448, 0.5385], ["Ti", 0.0308, 0.3832, 0.9148], ["Ti", 0.4345, 0.0011, 0.9448], ["O", 0.5602, 0.8517, 0.8689], ["O", 0.0998, 0.585, 0.4994], ["O", 0.2816, 0.9118, 0.5663], ["O", 0.999, 0.2532, 0.8936], ["O", 0.9045, 0.1303, 0.8573], ["O", 0.5154, 0.8808, 0.9432], ["O", 0.486, 0.5987, 0.817], ["O", 0.3404, 0.2732, 0.8828], ["Ti", 0.998, 0.5976, 0.6206], ["O", 0.6776, 0.4926, 0.7962], ["Ta", 0.8946, 0.5261, 0.7314], ["O", 0.1664, 0.2977, 0.8317], ["Ti", 0.1444, 0.6328, 0.9477], ["O", 0.3288, 0.4379, 0.8136], ["O", 0.4417, 0.1564, 0.6769], ["O", 0.7889, 0.2012, 0.7443], ["Ti", 0.3988, 0.3814, 0.7696], ["O", 0.257, 0.2156, 0.5387], ["O", 0.5727, 0.0709, 0.895], ["Ti", 0.765, 0.5932, 0.6414], ["Ti", 0.8373, 0.0173, 0.584], ["Ti", 0.4142, 0.0423, 0.6396], ["O", 0.961, 0.891, 0.9094], ["O", 0.5808, 0.1441, 0.7428], ["O", 0.6875, 0.3621, 0.7154], ["O", 0.8793, 0.5022, 0.7847], ["O", 0.573, 0.3743, 0.8626], ["Ta", 0.0703, 0.6416, 0.8206], ["O", 0.206, 0.6339, 0.8395], ["Ti", 0.6406, 0.6195, 0.8229], ["O", 0.3218, 0.0914, 0.9225], ["O", 0.0608, 0.0929, 0.807], ["Ti", 0.8719, 0.7516, 0.8336], ["O", 0.5294, 0.5725, 0.6048], ["O", 0.5798, 0.2824, 0.9463], ["Ti", 0.8415, 0.4768, 0.838], ["Ti", 0.2941, 0.5297, 0.6901], ["O", 0.3296, 0.5579, 0.5799], ["O", 0.5251, 0.165, 0.6051], ["O", 0.7227, 0.0867, 0.9634], ["O", 0.9789, 0.2907, 0.8156], ["O", 0.7579, 0.5556, 0.7191], ["Ti", 0.4147, 0.8915, 0.5544], ["O", 0.687, 0.4716, 0.9315], ["O", 0.7453, 0.5488, 0.8622], ["O", 0.4695, 0.9749, 0.5975], ["Ti", 0.1721, 0.7518, 0.6606], ["O", 0.3482, 0.4587, 0.7306], ["O", 0.4437, 0.7589, 0.5686], ["O", 0.6287, 0.1553, 0.5273], ["Ta", 0.3806, 0.9513, 0.7943], ["O", 0.2735, 0.5604, 0.955], ["O", 0.045, 0.6667, 0.5714], ["O", 0.385, 0.8676, 0.4992], ["O", 0.332, 0.6568, 0.7803], ["Ta", 0.1591, 0.586, 0.5477], ["Ti", 0.3861, 0.5837, 0.9239], ["O", 0.3706, 0.38, 0.4991], ["O", 0.1522, 0.8991, 0.8622], ["Ti", 0.9838, 0.0509, 0.7656], ["O", 0.7485, 0.7153, 0.8186], ["O", 0.7008, 0.9938, 0.7371], ["Ti", 0.2618, 0.2243, 0.9313], ["O", 0.1997, 0.4525, 0.6657], ["O", 0.3231, 0.4991, 0.8811], ["O", 0.3979, 0.5576, 0.6559], ["O", 0.1319, 0.7069, 0.774], ["Ti", 0.0819, 0.3616, 0.7955], ["Ti", 0.1515, 0.9234, 0.5841], ["O", 0.6962, 0.1462, 0.6721], ["O", 0.0715, 0.2976, 0.6583], ["O", 0.2887, 0.3502, 0.605], ["O", 0.0034, 0.1444, 0.7265], ["O", 0.9365, 0.5912, 0.8491], ["O", 0.9332, 0.8101, 0.6934], ["Ta", 0.706, 0.1087, 0.7729], ["O", 0.0045, 0.9144, 0.7558], ["O", 0.0776, 0.2758, 0.588], ["O", 0.2805, 0.7185, 0.6275], ["Ta", 0.7125, 0.64, 0.9154], ["O", 0.6976, 0.0256, 0.5873], ["O", 0.1757, 0.3478, 0.9102], ["O", 0.7692, 0.9344, 0.6617], ["Ti", 0.2653, 0.3679, 0.8657], ["O", 0.0612, 0.5367, 0.9159], ["O", 0.8542, 0.8784, 0.9761], ["O", 0.8552, 0.0614, 0.787], ["O", 0.6453, 0.6285, 0.9685], ["O", 0.1597, 0.1653, 0.9679], ["O", 0.6479, 0.2147, 0.8074], ["Ta", 0.4237, 0.2592, 0.6198], ["O", 0.8643, 0.7676, 0.5301], ["O", 0.2406, 0.696, 0.5356], ["O", 0.9106, 0.4849, 0.5324], ["Ti", 0.9495, 0.6288, 0.9059], ["Ti", 0.017, 0.2778, 0.7084], ["O", 0.4763, 0.4826, 0.9336], ["O", 0.4575, 0.3372, 0.575], ["O", 0.0834, 0.6493, 0.6553], ["Ti", 0.4498, 0.1493, 0.7304], ["Ti", 0.95, 0.7864, 0.5683], ["O", 0.5177, 0.9826, 0.53], ["O", 0.6052, 0.6531, 0.8778], ["O", 0.0948, 0.4957, 0.599], ["Ti", 0.6757, 0.0107, 0.6853], ["O", 0.8659, 0.0104, 0.534], ["O", 0.731, 0.6067, 0.5895], ["Ti", 0.952, 0.2505, 0.6205], ["O", 0.4823, 0.3579, 0.6554], ["O", 0.1101, 0.321, 0.7455], ["O", 0.981, 0.6338, 0.7259], ["Ti", 0.6415, 0.1503, 0.9318], ["Ta", 0.6215, 0.5541, 0.5575], ["O", 0.1644, 0.9506, 0.9321], ["Ti", 0.1391, 0.1695, 0.5586], ["O", 0.0807, 0.4998, 0.8063]]}, "definitions": "The barrier for holes is the channel's valence edge less the insulator's, and that for electrons is the insulator's conduction edge less the channel's. By our own rule, the glass's valence edge passes over one filled level for every 20 anions, which in oxides usually puts it 0.2 to 0.7 eV under the highest, and with nitrogen can put it further. Its conduction edge passes over up to as many empty levels that are spread over fewer than ten atoms.", "notes_on_the_results": {"caveats": ["The channel has next to no gap in this calculation, and any that the real one has would lower the barrier for electrons."]}, "run_times": ["r²SCAN and HSE06 on the channel's crystal in our DFT code (8 atoms): 59 s on 16 vCPUs (AMD EPYC).", "melt, quench and vibrations of the glass with PET-MAD, 6 runs (93 atoms): 1,829 to 2,070 s each on 4 vCPUs (AMD EPYC).", "r²SCAN relaxation of the glass in our DFT code, 6 runs (93 atoms): 192 to 493 s each on 16 vCPUs (AMD EPYC, Intel Xeon).", "levels of the glass in our DFT code, once with HSE06 and twice with dielectric-dependent PBE0, 6 runs (93 atoms): 245 to 669 s each on 16 vCPUs (AMD EPYC, Intel Xeon).", "melt and quench of the insulator on the channel with PET-MAD, 10 runs (286 atoms): 699 to 1,769 s each on 16 vCPUs (AMD EPYC, Intel Xeon).", "r²SCAN relaxation of the stack in our DFT code, 10 runs (286 atoms): 529 to 2,100 s each on 16 vCPUs (AMD EPYC, Intel Xeon)."]}